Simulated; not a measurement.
{"material": "amorphous SiO₂/largely crystalline HfO₂ with an oxide layer of 75% Dy and 25% Nb", "family": "dipole layers between amorphous silica and largely crystalline hafnia", "design": {"dopant": "Dy", "codopant": "Nb", "share": 25}, "added_cations_1e14_per_cm2": {"Dy": 5.44, "Nb": 1.81}, "method": "Learned potentials made this structure. NEP89 quenched the two films, and PET-MAD relaxed them, and then, with every mass set to 25 u, melted the middle of the stack at 5000 K, held it at 3200 K for 4.5 ps, cooled it to 1400 K in 9 ps and then to 100 K, and relaxed it. r²SCAN in our DFT code at 500 eV (PAW, Γ point, dipole correction) then relaxed it for up to 12 steps, towards 0.12 eV/Å. Atoms tagged 0 stayed where the potentials put them, and those tagged 2 moved as one body. The undoped stacks' and crystalline oxides' values were calculated beforehand in our DFT code, with the same PAW files. A threshold shift is the vacuum step of a blank, which is the same stack with a layer of HfO₂, less this stack's. The learned potential is poor for open 4f shells, so it melted Y in place of Dy, and only the DFT relaxation tells the two apart. There Dy is trivalent, with its 4f electrons held in the core, so their levels are left out of the gap.", "check_against_measurements": "This method missed its check: for six elements, differences between mean shifts were 0.32 V off, where 0.25 was allowed and predicting no change gives 0.44. That supports a large change's direction, and not its size. The other quantities are unchecked. Measured with Dy alone, in other stacks: about −0.25 V from a 1 nm cap, of which an unknown share reached the interface (Van Elshocht et al., Journal of Vacuum Science and Technology B 27, 209, 2009). No measured shift was compared for Nb.", "limits": "There is no silicon channel, gate metal or fixed charge, and the layer was put at the interface by hand. The potentials have no explicit long-range electrostatics. PET-MAD's energies favour large dipoles more than r²SCAN's do, so it probably exaggerates differences between layers. The slab's free faces can set its gap. The melt's height is fixed by an assumed volume for each oxide, which the added thickness mostly repeats.", "note": "This is one small glass. Its step scatters from glass to glass by 0.6 to 1.2 V, depending on the layer, so only the mean of many is a prediction. A state's shares are as our DFT code divides it among the atoms, and another division would give other shares.", "caution": "Some of these results are doubtful; see the notes after them.", "zero_of_the_shifts": "The blank only adds HfO₂ to HfO₂, which should shift nothing, yet its vacuum step lies 0.26 ± 0.05 V from that of the stack with no layer, for an unknown cause. So the zero of these shifts is unsure by about that much, and those from the blank were mostly more negative than the measured ones.", "threshold_shift_of_all_cells_V": {"mean": -0.32, "standard_error": 0.066, "cells": 128, "mean_from_the_stack_with_no_layer": -0.056}, "r2SCAN": {"vacuum_step_hafnia_less_silica_eV": 0.021, "slab_gap_eV": 3.771, "highest_filled_state_shares": {"O": 0.95, "Si": 0.0, "Hf": 0.05, "Dy": 0.0, "Nb": 0.0}, "lowest_empty_state_shares": {"O": 0.43, "Si": 0.05, "Hf": 0.11, "Dy": 0.03, "Nb": 0.4}, "threshold_shift_V": -0.972, "largest_force_left_eV_per_angstrom": 0.104, "dopants": {"Dy": {"effective_coordination_number": 5.58, "oxygen_bond_angstrom": 2.28, "share_of_its_oxygens_on_Si": 0.38, "share_of_its_oxygens_on_Hf": 0.62}, "Nb": {"effective_coordination_number": 4.51, "oxygen_bond_angstrom": 1.906, "share_of_its_oxygens_on_Si": 0.1, "share_of_its_oxygens_on_Hf": 0.7}}, "Si_O_Si_bridges": 42, "oxygens_on_one_Si": 11, "O_O_bonds": 0}, "structure_from_the_learned_potentials": {"cell_angstrom": [10.5, 10.5, 29.0], "elements": "O O O O Si O O Si O O O Si O O Si O O Si O O O O O O O O O O Si O Si O Si O O Si O Si O O O O Si O Si O O Si O O Si Si Si O O Si O O O O O Si Si O Si Si O Si Si Si O O O O O O O O O O Hf Hf Hf Hf Hf O Hf O O Hf Hf O O O O O O O O Hf O O O Hf Hf O Hf O O Hf Hf O Hf O O Hf O O O O O O Hf O O Hf Hf Hf O O Hf Hf Hf O Hf O O O O O O O O O O Dy Dy Nb O O O Nb O O O Dy O O Dy O O O Dy O O Dy", "tags": "0100001010110000100011001011011001110111011010101010100011111110001101102121212122212111221212222211221212211112222121111221121121112222111112211111111111111111111111", "positions_angstrom": [[1.927, 1.31, 7.472], [6.886, 0.825, 15.369], [3.949, 4.829, 5.7], [0.362, 1.265, 5.351], [1.901, 1.433, 5.839], [4.692, 8.739, 5.216], [6.34, 7.155, 11.697], [2.369, 4.428, 5.83], [8.007, 5.073, 11.527], [0.579, 6.617, 7.274], [9.621, 4.01, 13.333], [4.097, 5.023, 11.148], [9.398, 4.539, 7.051], [5.057, 4.369, 7.901], [8.849, 8.543, 5.896], [2.846, 0.21, 5.324], [8.149, 9.445, 12.692], [0.757, 1.27, 8.588], [10.086, 7.746, 5.175], [2.122, 8.178, 5.695], [2.679, 1.74, 11.37], [4.15, 4.511, 12.651], [7.41, 8.107, 5.263], [7.438, 3.297, 8.277], [5.831, 2.419, 10.012], [5.612, 6.641, 6.51], [4.47, 8.225, 9.577], [1.951, 8.484, 10.744], [5.364, 5.053, 6.47], [1.232, 3.978, 11.74], [0.729, 3.808, 13.251], [6.166, 9.104, 7.334], [8.04, 3.655, 6.8], [3.251, 4.034, 10.166], [10.029, 5.723, 9.128], [9.206, 7.199, 8.828], [9.86, 1.13, 7.783], [10.264, 1.267, 14.057], [9.013, 9.412, 16.231], [0.939, 2.581, 9.542], [2.357, 2.89, 5.277], [10.325, 10.072, 11.492], [7.034, 6.111, 10.751], [6.804, 4.389, 5.989], [2.042, 3.021, 10.69], [1.598, 4.3, 7.286], [5.802, 0.571, 11.962], [5.981, 8.136, 6.027], [7.913, 0.62, 10.549], [1.528, 5.65, 5.076], [6.273, 0.873, 10.438], [9.491, 1.085, 6.196], [6.03, 3.695, 9.046], [8.904, 10.156, 5.744], [3.611, 9.394, 7.522], [0.962, 7.053, 5.757], [3.558, 6.514, 11.126], [9.978, 8.224, 9.787], [7.717, 6.75, 9.415], [1.027, 10.368, 9.293], [5.754, 4.986, 10.256], [8.823, 0.102, 11.813], [3.534, 8.129, 10.935], [8.875, 8.168, 7.47], [4.966, 9.235, 8.413], [0.256, 5.11, 7.789], [4.055, 9.004, 12.187], [8.684, 5.331, 13.004], [3.306, 9.262, 5.923], [0.598, 9.239, 10.333], [5.54, 0.002, 9.295], [8.444, 2.309, 5.976], [2.544, 6.529, 23.862], [2.556, 10.267, 20.29], [2.54, 1.28, 23.865], [9.119, 1.345, 12.858], [6.041, 8.969, 23.921], [6.105, 5.275, 20.243], [4.289, 1.319, 21.911], [2.527, 5.474, 20.164], [9.542, 5.158, 22.391], [4.292, 2.572, 23.495], [0.793, 7.821, 23.493], [3.864, 4.392, 14.733], [7.79, 7.822, 23.492], [9.378, 1.832, 15.312], [0.754, 6.01, 15.906], [9.63, 0.09, 20.339], [7.791, 1.322, 21.91], [0.792, 2.571, 23.494], [0.856, 10.477, 19.163], [2.542, 8.97, 23.924], [0.972, 7.848, 15.311], [0.793, 4.043, 22.105], [0.788, 1.32, 21.909], [2.542, 3.721, 23.922], [9.54, 6.526, 23.863], [7.789, 6.571, 21.908], [3.37, 3.144, 16.206], [2.001, 9.659, 15.565], [6.04, 6.528, 23.863], [9.542, 3.717, 23.916], [1.439, 10.28, 17.259], [2.544, 10.408, 22.396], [7.238, 6.282, 15.886], [6.041, 1.279, 23.865], [6.042, 5.158, 22.392], [9.515, 1.064, 18.115], [4.447, 10.458, 18.034], [6.052, 9.195, 18.554], [3.983, 1.066, 19.65], [7.791, 9.295, 22.105], [6.042, 10.408, 22.395], [9.542, 8.966, 23.916], [6.042, 3.72, 23.92], [7.971, 1.049, 19.718], [4.29, 6.569, 21.906], [9.287, 6.296, 15.796], [0.682, 8.439, 19.251], [7.034, 0.45, 17.915], [9.494, 5.866, 20.16], [4.291, 4.043, 22.106], [4.291, 7.82, 23.493], [6.052, 0.158, 20.217], [2.234, 1.939, 19.014], [7.792, 2.572, 23.494], [4.373, 6.408, 19.818], [7.692, 6.77, 19.74], [4.292, 9.293, 22.106], [6.695, 3.376, 16.516], [0.776, 6.574, 19.664], [6.385, 3.999, 18.402], [9.543, 10.408, 22.393], [0.796, 9.294, 22.106], [2.542, 5.157, 22.393], [7.791, 4.044, 22.104], [5.779, 7.824, 19.991], [4.579, 5.255, 18.152], [7.937, 8.533, 18.944], [7.674, 2.927, 19.416], [0.909, 5.537, 17.875], [9.542, 1.276, 23.866], [0.791, 6.569, 21.908], [3.597, 8.357, 15.596], [5.964, 7.743, 17.023], [4.918, 1.518, 16.39], [7.3, 2.808, 14.49], [8.483, 0.547, 16.604], [4.791, 2.663, 18.619], [5.055, 2.687, 14.259], [1.514, 4.736, 14.325], [4.163, 7.036, 16.711], [3.542, 7.623, 18.397], [5.235, 5.719, 15.436], [7.516, 5.057, 14.133], [6.124, 8.766, 13.043], [0.996, 2.263, 13.721], [3.43, 0.421, 14.916], [3.93, 1.123, 12.936], [9.568, 6.634, 13.002], [2.84, 5.728, 16.128], [0.393, 10.304, 14.318], [9.41, 8.317, 14.321], [7.236, 7.821, 14.658], [7.448, 5.747, 17.962], [2.75, 3.881, 18.153]]}, "structure_after_r2SCAN": {"cell_angstrom": [10.5, 10.5, 29.0], "elements": "O O O O Si O O Si O O O Si O O Si O O Si O O O O O O O O O O Si O Si O Si O O Si O Si O O O O Si O Si O O Si O O Si Si Si O O Si O O O O O Si Si O Si Si O Si Si Si O O O O O O O O O O Hf Hf Hf Hf Hf O Hf O O Hf Hf O O O O O O O O Hf O O O Hf Hf O Hf O O Hf Hf O Hf O O Hf O O O O O O Hf O O Hf Hf Hf O O Hf Hf Hf O Hf O O O O O O O O O O Dy Dy Nb O O O Nb O O O Dy O O Dy O O O Dy O O Dy", "tags": "0100001010110000100011001011011001110111011010101010100011111110001101102121212122212111221212222211221212211112222121111221121121112222111112211111111111111111111111", "positions_angstrom": [[1.927, 1.31, 7.472], [6.751, 0.197, 14.977], [3.949, 4.829, 5.7], [0.362, 1.265, 5.351], [1.901, 1.433, 5.839], [4.692, 8.739, 5.216], [6.249, 7.098, 11.701], [2.369, 4.428, 5.83], [7.888, 4.94, 11.396], [0.579, 6.617, 7.274], [9.5, 3.556, 12.953], [4.09, 4.981, 11.087], [9.398, 4.539, 7.051], [5.057, 4.369, 7.901], [8.849, 8.543, 5.896], [2.846, 0.21, 5.324], [8.191, 9.06, 12.397], [0.757, 1.27, 8.588], [10.086, 7.746, 5.175], [2.122, 8.178, 5.695], [2.783, 1.621, 11.141], [4.155, 4.417, 12.564], [7.41, 8.107, 5.263], [7.438, 3.297, 8.277], [5.876, 2.406, 10.009], [5.612, 6.641, 6.51], [4.503, 8.164, 9.531], [1.999, 8.482, 10.699], [5.364, 5.053, 6.47], [1.329, 3.813, 11.724], [0.602, 3.429, 13.096], [6.166, 9.104, 7.334], [8.04, 3.655, 6.8], [3.254, 4.014, 10.071], [10.015, 5.712, 9.121], [9.192, 7.186, 8.833], [9.86, 1.13, 7.783], [10.154, 0.893, 13.939], [8.957, 9.015, 16.039], [0.925, 2.58, 9.513], [2.357, 2.89, 5.277], [10.354, 10.075, 11.385], [6.978, 6.102, 10.742], [6.804, 4.389, 5.989], [2.112, 2.946, 10.603], [1.598, 4.3, 7.286], [5.9, 0.561, 11.95], [5.981, 8.136, 6.027], [7.904, 0.466, 10.41], [1.528, 5.65, 5.076], [6.29, 0.844, 10.404], [9.491, 1.085, 6.196], [6.029, 3.687, 9.046], [8.904, 10.156, 5.744], [3.611, 9.394, 7.522], [0.962, 7.053, 5.757], [3.523, 6.466, 11.096], [10.016, 8.193, 9.761], [7.702, 6.769, 9.43], [1.058, 10.332, 9.207], [5.701, 4.984, 10.206], [8.776, -0.145, 11.661], [3.573, 8.07, 10.89], [8.875, 8.168, 7.47], [4.966, 9.235, 8.413], [0.256, 5.11, 7.789], [4.106, 8.976, 12.117], [8.626, 4.946, 12.858], [3.306, 9.262, 5.923], [0.646, 9.217, 10.262], [5.463, 0.015, 9.293], [8.444, 2.309, 5.976], [2.459, 5.929, 23.625], [2.491, 9.687, 20.055], [2.455, 0.68, 23.628], [8.899, 0.99, 12.84], [5.957, 8.369, 23.684], [6.01, 4.697, 19.994], [4.204, 0.72, 21.674], [2.454, 4.911, 19.931], [9.457, 4.558, 22.154], [4.207, 1.973, 23.258], [0.708, 7.222, 23.255], [3.85, 3.996, 14.585], [7.706, 7.222, 23.255], [9.292, 1.464, 15.201], [0.696, 5.616, 15.747], [9.517, -0.488, 20.093], [7.706, 0.722, 21.673], [0.707, 1.972, 23.256], [0.774, 9.93, 18.995], [2.458, 8.37, 23.687], [0.946, 7.456, 15.101], [0.708, 3.443, 21.867], [0.703, 0.721, 21.672], [2.457, 3.121, 23.685], [9.456, 5.926, 23.626], [7.704, 5.972, 21.671], [3.321, 2.718, 16.025], [1.945, 9.244, 15.391], [5.955, 5.929, 23.626], [9.457, 3.118, 23.679], [1.342, 9.803, 17.083], [2.459, 9.808, 22.159], [7.229, 5.91, 15.7], [5.957, 0.68, 23.628], [5.957, 4.558, 22.155], [9.379, 0.607, 17.908], [4.362, 9.954, 17.814], [5.949, 8.653, 18.377], [3.888, 0.528, 19.44], [7.706, 8.695, 21.868], [5.957, 9.809, 22.158], [9.458, 8.366, 23.679], [5.958, 3.12, 23.682], [7.866, 0.518, 19.494], [4.205, 5.97, 21.669], [9.251, 5.968, 15.668], [0.622, 7.876, 19.027], [6.907, -0.083, 17.673], [9.41, 5.292, 19.9], [4.207, 3.443, 21.868], [4.206, 7.22, 23.256], [5.968, -0.405, 19.992], [2.134, 1.397, 18.849], [7.707, 1.973, 23.256], [4.304, 5.849, 19.595], [7.606, 6.2, 19.505], [4.207, 8.693, 21.869], [6.591, 2.621, 16.313], [0.692, 6.021, 19.466], [6.266, 3.446, 18.141], [9.458, 9.808, 22.156], [0.711, 8.694, 21.869], [2.457, 4.558, 22.155], [7.706, 3.445, 21.867], [5.726, 7.249, 19.793], [4.468, 4.748, 17.901], [7.842, 7.96, 18.695], [7.524, 2.387, 19.194], [0.909, 5.035, 17.659], [9.457, 0.676, 23.628], [0.706, 5.969, 21.671], [3.581, 7.976, 15.442], [5.946, 7.302, 16.774], [4.83, 1.02, 16.2], [7.148, 2.264, 14.185], [8.351, 0.116, 16.405], [4.66, 2.152, 18.418], [4.937, 2.298, 14.023], [1.263, 4.26, 14.298], [4.138, 6.594, 16.503], [3.576, 7.174, 18.202], [5.256, 5.218, 15.315], [7.517, 4.598, 14.023], [6.181, 8.734, 13.142], [0.866, 1.854, 13.452], [3.335, 0.042, 14.73], [3.839, 0.755, 12.748], [9.597, 6.189, 12.927], [2.806, 5.392, 15.808], [0.307, 9.935, 14.168], [9.422, 7.934, 14.141], [7.261, 7.456, 14.467], [7.332, 5.189, 17.708], [2.628, 3.335, 17.976]]}, "notes_on_the_results": {"known_limit": "Where our DFT code holds a lanthanide's 4f shell in the core, it uses pslibrary's PAW files with an added f projector. That projector was set by agreement with VASP, so a repeat in VASP isn't wholly independent. "}, "run_times": ["melt and quench of 2 cells with the learned potential PET-MAD, 64 runs (166 atoms): 2,020 to 5,031 s each on 4 vCPUs (AMD EPYC, Intel Xeon).", "r²SCAN relaxation in our DFT code, 128 runs (166 atoms): 117 to 952 s each on 16 vCPUs (AMD EPYC, Intel Xeon).", "HSE06 single point in our DFT code, 4 runs (166 atoms): 514 to 1,185 s each on 16 vCPUs (AMD EPYC, Intel Xeon)."]}